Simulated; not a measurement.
{"formula": "Cu2ZnSnS4", "space_group": "Pmn2_1", "property": "point defect", "of": {"defect": "N on S's site", "site": ["S", "2a", 0, 0.671, 0.383]}, "method": {"name": "HSE06 supercell at one k-point, with the atoms held where r²SCAN left them after a search in PBEsol, and corrected for its size", "program": "VASP 6.6.1, with our DFT code for the band gap and the permittivities, and pydefect 0.10.1 for the correction", "known_error": "Only two deep acceptors' levels were checked, which were 0.06 and 0.13 eV deeper than measured; it binds localised holes less deeply than our study in r²SCAN, by up to 2 eV in the widest gaps."}, "notes": ["VASP then ran HSE06 on three of the defect's structures and on the perfect cell, with the atoms held. Those are the states that were stable in r²SCAN or might become so, and the hybrid hasn't tested any other charge. The valence-band top is the perfect cell's highest level, moved by r²SCAN's step from its k-point to the true top, and the gap of 1.2 eV is HSE06's by our DFT code. These values leave out spin–orbit coupling, which hardly changes the ground state's gap.", "Only the nearest neighbours are listed, so longer bonds may be left out.", "The remaining notes are on the crystal's structure and ground state.", "A real form can lie above another if it is made at high pressure or temperature. DFT can also misrank two forms, as r²SCAN puts rutile above anatase, and hcp Co above bcc.", "r²SCAN puts Cu's and Ag's filled d levels too high, so such a compound's gap is typically 0.6 to 1.1 eV too narrow, and can close."], "caution": "Some of these results are doubtful; see the notes after them.", "structure": {"cell": {"a": 7.607, "b": 6.615, "c": 6.304}, "sites": [["Cu", "4b", 0.2508, 0.1683, 0], ["Zn", "2a", 0, 0.3341, 0.4953], ["Sn", "2a", 0, 0.664, 0.9957], ["S", "2a", 0, 0.3177, 0.867], ["S", "2a", 0, 0.671, 0.383], ["S", "4b", 0.2432, 0.1554, 0.3628]], "relaxed_in": "r²SCAN", "starting_structure": "a calculated one from the Materials Project"}, "values": {"host_band_gap_eV": 1.22, "stable_charges": [0, -1], "further_charges_may_be_stable": true, "transition_levels": [{"charges": "0/-1", "above_valence_band_eV": 0.55, "below_conduction_band_eV": 0.67}]}, "ground_state": {"method": "r²SCAN", "program": "our DFT code", "energy_above_hull_meV_per_atom": 10, "magnetic_order": "none"}, "notes_on_the_results": {"notes": ["Charges from +1 to −1 were calculated, in a supercell of 64 atoms whose images lie 11.9 Å apart. There, at one mean-value k-point, away from Γ, VASP relaxed eight defect structures with PBEsol, and then, with r²SCAN, the best at each charge that the defect held. A relaxation stops, often at its first step in the second functional, once it is predicted to gain under 4 meV more in the first or 8 meV in the second, and that gain is counted. One that runs out of steps may have up to 50 meV left. The size correction (after Kumagai and Oba) uses a static permittivity of 9.9 to 11.2 by axis, from our DFT code's perturbation theory with r²SCAN. That functional gives this crystal a direct gap of only 0.39 eV, so the permittivity is a rough one, from a coarse k-mesh that avoids the points of high symmetry. Of three sites it is on the one that is lowest at a charge of −1, by 0.02 and 0.02 eV in PBEsol. Its other charges were started only there, and on another site its levels may differ.", "As the Fermi level rises through the gap, the defect's charge goes from 0 to −1. (0/−1) lies 0.55 eV above the valence-band top and 0.67 eV below the conduction-band bottom. No positive state was found to be stable in the gap (but no starting structure put a second hole into the first one's distortion).", "Counting from the valence-band top, the study from r²SCAN's energies, in the same gap, has (0/−1) at 0.47 eV. That study's energy at a charge of 0 isn't plain r²SCAN's, whose self-interaction tends to spread a carrier. The trapped hole's energy is taken from its orbital, as calculated in the same structure without that carrier.", "At a charge of −1, it has 1 Zn at 1.96 Å, 2 Cu at 1.98 Å and 1 Sn at 2.03 Å, where S had 2 Cu at 2.30 Å, 1 Zn at 2.34 Å and 1 Sn at 2.44 Å. At a charge of 0, with one unpaired electron and 75% of the atoms' spin on two Cu and one N, it has 2 Cu at 1.95 Å, 1 Zn at 1.98 Å and 1 Sn at 2.06 Å, where S had 2 Cu at 2.30 Å, 1 Zn at 2.34 Å and 1 Sn at 2.44 Å.", "With self-interaction taken out, the study in r²SCAN traps a hole 0.47 eV from the valence-band top, at a charge of 0. Methods can differ by half an eV or more on such a carrier, even on one structure.", "The remaining notes are on the crystal's structure and ground state.", "Another structure of this formula, a measured one (COD 4328658) in space group I-4, lies 8 meV per atom below the crystal."]}, "run_times": {"this_property": ["Our DFT code, r²SCAN single point (16 atoms, 36 k-points): 27 s on 4 vCPUs (Intel Xeon).", "Our DFT code, HSE06 single point (16 atoms, 54 k-points): 2.9 min on 16 vCPUs (AMD EPYC).", "Our DFT code, r²SCAN single point with band energies (16 atoms, 64 k-points, bands at 4 k-points): 48 s on 4 vCPUs (Intel Xeon).", "Our DFT code, r²SCAN DFPT permittivity and Born charges with their ground state (16 atoms, 36 k-points): 5.3 min on 16 vCPUs (AMD EPYC).", "Our DFT code, r²SCAN DFPT Γ-point phonons with their ground state (16 atoms, 36 k-points): 75 min on 16 vCPUs (AMD EPYC).", "pydefect, finite-size charge corrections, 12 runs: 2 to 3 s each on 4 vCPUs, summing to 27 s.", "Its runs, timed or not, include those on the perfect crystal, and the semilocal search for the defect's structures."]}}